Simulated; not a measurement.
{"formula": "La2Te2S", "space_group": "Cmc2_1", "property": "Bader charges", "method": {"name": "r²SCAN+rVV10, with Bader's analysis of the density", "program": "our DFT code", "known_error": "In our tests on over 100 crystals, our DFT code's and VASP's mean charges of an element differed by 0.01 e in the median, and by about 0.3 e at most, in perchlorates, where our DFT code's match a calculation with all the electrons."}, "notes": ["Sites are numbered by element in the order of the structure's list, and are given only where an element's atoms differ by 0.05 e or more.", "A Bader charge is not an oxidation state: in a salt it's usually smaller, and in an alloy it also counts how the atoms share the space.", "Our own script averages the atoms' charges, and gives any maximum of the density on a bond between two like atoms of a non-metal or metalloid to those atoms.", "The values leave out spin–orbit coupling.", "The remaining notes are on the crystal's structure and ground state.", "The gap in r²SCAN+rVV10 is typically 20 to 30% too narrow, by our tests.", "With spin–orbit coupling a gap in r²SCAN+rVV10 is usually too narrow, so it needn't be nearer the real one than the gap without."], "values": {"mean_charges_e": {"La": 1.81, "Te": -1.18, "S": -1.26}, "charges_of_unlike_sites_e": {"Te1": -1.23, "Te2": -1.14}, "mean_basin_volumes_Å3": {"La": 23.2, "Te": 46.1, "S": 27.4}}, "structure": {"cell": {"a": 4.541, "b": 17.77, "c": 8.223}, "sites": [["La", "4a", 0, 0.0514, 0], ["La", "4a", 0, 0.3228, 0.0772], ["Te", "4a", 0, 0.3023, 0.4709], ["Te", "4a", 0, 0.4501, 0.8037], ["S", "4a", 0, 0.0955, 0.6607]], "relaxed_in": "r²SCAN+rVV10", "starting_structure": "a calculated one from the Alexandria database"}, "ground_state": {"method": "r²SCAN+rVV10", "program": "our DFT code", "energy_above_hull_meV_per_atom": 41, "magnetic_order": "none"}, "run_times": {"this_property": ["Our DFT code, r²SCAN+rVV10 single point with Bader charges (10 atoms, 144 k-points): 75 s on 4 vCPUs (AMD EPYC)."]}}